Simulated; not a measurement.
{"formula": "Ag2Pd(NO2)4", "space_group": "P2_1/c", "property": "electric field gradients and quadrupole couplings", "method": {"name": "r²SCAN", "program": "dft", "known_error": "In our tests on 74 crystals, 83 quadrupole couplings of various elements lay typically 10% from the measured ones, and within 25% four times in five, though small ones can be far off."}, "notes": ["The gradients are for atoms at rest. Vzz is the tensor's principal value of largest size. A coupling is the size of eQVzz/h, for the isotope's tabulated quadrupole moment Q (Stone, IAEA, INDC(NDS)-0833, 2021). A site's number counts its element's sites in the structure's order.", "The remaining notes are on the crystal's structure and ground state.", "r²SCAN puts Cu's and Ag's filled d levels too high, so such a compound's gap is typically 0.8 to 1.5 eV too narrow, and can close."], "caution": "Some of these results are doubtful; see the notes after them.", "values": {"sites": {"Ag1": {"Vzz_1e21_V_per_m2": 7.3, "asymmetry": 0.28}, "Ag2": {"Vzz_1e21_V_per_m2": 5.74, "asymmetry": 0.45}, "Pd": {"Vzz_1e21_V_per_m2": null}, "N1": {"Vzz_1e21_V_per_m2": -7.39, "asymmetry": 0.19, "Vzz_axis": "at 57° to its shortest bond (to O)", "isotope": "14N", "quadrupole_coupling_size_MHz": 3.65, "highest_NQR_line_MHz": 2.91}, "N2": {"Vzz_1e21_V_per_m2": -7.2, "asymmetry": 0.16, "Vzz_axis": "at 57° to its shortest bond (to O)", "isotope": "14N", "quadrupole_coupling_size_MHz": 3.56, "highest_NQR_line_MHz": 2.81}, "N3": {"Vzz_1e21_V_per_m2": -6.88, "asymmetry": 0.14, "Vzz_axis": "at 58° to its shortest bond (to O)", "isotope": "14N", "quadrupole_coupling_size_MHz": 3.4, "highest_NQR_line_MHz": 2.66}, "N4": {"Vzz_1e21_V_per_m2": -7.04, "asymmetry": 0.14, "Vzz_axis": "at 57° to its shortest bond (to O)", "isotope": "14N", "quadrupole_coupling_size_MHz": 3.48, "highest_NQR_line_MHz": 2.73}, "O1": {"Vzz_1e21_V_per_m2": -19.4, "asymmetry": 0.65, "isotope": "17O", "quadrupole_coupling_size_MHz": 12.0, "highest_NQR_line_MHz": 3.37}, "O2": {"Vzz_1e21_V_per_m2": -18.8, "asymmetry": 0.62, "isotope": "17O", "quadrupole_coupling_size_MHz": 11.6, "highest_NQR_line_MHz": 3.28}, "O3": {"Vzz_1e21_V_per_m2": -17.3, "asymmetry": 0.92, "isotope": "17O", "quadrupole_coupling_size_MHz": 10.7, "highest_NQR_line_MHz": 2.87}, "O4": {"Vzz_1e21_V_per_m2": -17.6, "asymmetry": 0.9, "isotope": "17O", "quadrupole_coupling_size_MHz": 10.9, "highest_NQR_line_MHz": 2.92}, "O5": {"Vzz_1e21_V_per_m2": -19.8, "asymmetry": 0.59, "isotope": "17O", "quadrupole_coupling_size_MHz": 12.2, "highest_NQR_line_MHz": 3.47}, "O6": {"Vzz_1e21_V_per_m2": -18.7, "asymmetry": 0.78, "isotope": "17O", "quadrupole_coupling_size_MHz": 11.6, "highest_NQR_line_MHz": 3.17}, "O7": {"Vzz_1e21_V_per_m2": -20.0, "asymmetry": 0.61, "isotope": "17O", "quadrupole_coupling_size_MHz": 12.4, "highest_NQR_line_MHz": 3.49}, "O8": {"Vzz_1e21_V_per_m2": -18.5, "asymmetry": 0.81, "isotope": "17O", "quadrupole_coupling_size_MHz": 11.5, "highest_NQR_line_MHz": 3.13}}}, "structure": {"cell": {"a": 7.581, "b": 14.818, "c": 8.542, "beta": 124.35}, "sites": [["Ag", "4e", 0.1437, 0.1593, 0.0726], ["Ag", "4e", 0.2767, 0.5814, 0.2688], ["Pd", "4e", 0.2956, 0.6304, 0.8388], ["N", "4e", 0.0682, 0.5351, 0.772], ["N", "4e", 0.1404, 0.7177, 0.908], ["N", "4e", 0.4453, 0.5454, 0.7597], ["N", "4e", 0.4678, 0.2211, 0.5811], ["O", "4e", 0.0351, 0.6869, 0.9649], ["O", "4e", 0.0914, 0.0182, 0.3916], ["O", "4e", 0.1016, 0.0326, 0.8902], ["O", "4e", 0.1397, 0.6993, 0.3864], ["O", "4e", 0.2945, 0.2127, 0.4297], ["O", "4e", 0.4552, 0.0367, 0.2944], ["O", "4e", 0.4677, 0.0749, 0.8151], ["O", "4e", 0.5045, 0.717, 0.3084]], "relaxed_in": "r²SCAN", "starting_structure": "a calculated one from the Materials Project"}, "ground_state": {"method": "r²SCAN", "program": "dft", "energy_above_hull_meV_per_atom": 71, "magnetic_order": "none"}, "notes_on_the_results": {"notes": ["In 10²¹ V/m², Vzz comes out as −7.08 (asymmetry 0.14) at Pd. That isn't given as a value, since it's what is left of large parts that cancel, on which our codes have disagreed.", "By Löwdin's projections, N1's p orbital along the axis of Vzz holds 1.31 electrons, and the two across it 0.99 each on average; N2's p orbital along the axis of Vzz holds 1.31 electrons, and the two across it 0.99 each on average; N4's p orbital along the axis of Vzz holds 1.30 electrons, and the two across it 0.99 each on average. These counts move charge from anions to cations, so they compare only between sites with like neighbours, and to about 0.03 electron. In our tests such counts followed large changes of a gradient, but not always those of about 10%.", "Where the asymmetry is near 1, Vzz's sign and axis say little."]}, "run_times": {"this_property": ["r²SCAN single point with electric field gradients (60 atoms, 48 k-points): 34 s on 16 vCPUs (AMD EPYC).", "r²SCAN single point (60 atoms, 48 k-points): 59 s on 16 vCPUs (AMD EPYC).", "Together these used 25 vCPU-minutes."]}}